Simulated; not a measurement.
{"material": "amorphous SiO₂/largely crystalline HfO₂ with an oxide layer of 75% V and 25% Ge", "family": "dipole layers between amorphous silica and largely crystalline hafnia", "design": {"dopant": "Ge", "codopant": "V", "share": 75}, "added_cations_1e14_per_cm2": {"Ge": 1.81, "V": 5.44}, "method": "Learned potentials made this structure. NEP89 quenched the two films, and PET-MAD relaxed them, and then, with every mass set to 25 u, melted the middle of the stack at 5000 K, held it at 3200 K for 4.5 ps, cooled it to 1400 K in 9 ps and then to 100 K, and relaxed it. r²SCAN at 500 eV (PAW, Γ point, dipole correction) then relaxed it for up to 12 steps, towards 0.12 eV/Å. Atoms tagged 0 stayed where the potentials put them, and those tagged 2 moved as one body. The undoped stacks' and crystalline oxides' values were calculated beforehand in the DFT code, with the same PAW files. A threshold shift is the vacuum step of a blank, which is the same stack with a layer of HfO₂, less this stack's.", "check_against_measurements": "This method missed its check: for six elements, differences between mean shifts were 0.32 V off, where 0.25 was allowed and predicting no change gives 0.44. That supports a large change's direction, and not its size. The other quantities are unchecked. No measured shift was compared for Ge. No measured shift was compared for V.", "limits": "There is no silicon channel, gate metal or fixed charge, and the layer was put at the interface by hand. The potentials have no explicit long-range electrostatics. PET-MAD's energies favour large dipoles more than r²SCAN's do, so it probably exaggerates differences between layers. The slab's free faces can set its gap. The melt's height is fixed by an assumed volume for each oxide, which the added thickness mostly repeats.", "note": "This is one small glass. Its step scatters from glass to glass by 0.6 to 1.2 V, depending on the layer, so only the mean of many is a prediction. A state's shares are as the DFT code divides it among the atoms, and another division would give other shares.", "zero_of_the_shifts": "The blank only adds HfO₂ to HfO₂, which should shift nothing, yet its vacuum step lies 0.26 ± 0.05 V from that of the stack with no layer, for an unknown cause. So the zero of these shifts is unsure by about that much, and those from the blank were mostly more negative than the measured ones.", "threshold_shift_of_all_cells_V": {"mean": -0.283, "standard_error": 0.065, "cells": 126, "mean_from_the_stack_with_no_layer": -0.012}, "r2SCAN": {"vacuum_step_hafnia_less_silica_eV": -0.408, "slab_gap_eV": 1.836, "highest_filled_state_shares": {"O": 0.95, "Si": 0.0, "Hf": 0.05, "Ge": 0.0, "V": 0.0}, "lowest_empty_state_shares": {"O": 0.27, "Si": 0.02, "Hf": 0.01, "Ge": 0.0, "V": 0.7}, "threshold_shift_V": -1.414, "largest_force_left_eV_per_angstrom": 0.116, "dopants": {"Ge": {"effective_coordination_number": 3.99, "oxygen_bond_angstrom": 1.754, "share_of_its_oxygens_on_Si": 0.5, "share_of_its_oxygens_on_Hf": 0.12}, "V": {"effective_coordination_number": 3.75, "oxygen_bond_angstrom": 1.705, "share_of_its_oxygens_on_Si": 0.26, "share_of_its_oxygens_on_Hf": 0.48}}, "Si_O_Si_bridges": 42, "oxygens_on_one_Si": 12, "O_O_bonds": 0}, "structure_from_the_learned_potentials": {"cell_angstrom": [10.5, 10.5, 30.0], "elements": "O O Si O O O O O O Si Si Si Si O O Si O Si O O O Si Si O O Si O O Si O O O O Si O Si Si O O Si O O O O O O O O Si O O O Si O O O O Si Si Si Si O Si Si O O O O O Si O O Hf O O Hf O Hf Hf O O O Hf Hf O O Hf O Hf O Hf O O O Hf O Hf O O O O O Hf O O O O O O O O O O O O O O O O Hf O O Hf Hf O O O Hf O O Hf Hf O O O Hf O O Hf Hf O Hf Hf Hf O O O O O O O Ge O O O O O V Ge O O V V O V O O V O O V", "tags": "110010010100100011101110111010101001111001101001011001010110000100111010212121212121211122222212111112212222111211112111111211222211222212212122111111111111111111111111111", "positions_angstrom": [[9.757, 2.257, 12.758], [4.454, 8.7, 10.01], [0.344, 5.976, 6.315], [9.718, 9.804, 5.503], [3.485, 4.152, 10.177], [4.152, 6.838, 8.002], [7.251, 0.693, 5.388], [8.523, 4.183, 11.443], [0.529, 8.757, 7.622], [6.245, 1.032, 10.89], [0.458, 9.596, 8.994], [3.5, 6.407, 6.575], [3.258, 5.96, 15.538], [6.832, 5.11, 6.865], [0.654, 3.058, 8.046], [5.507, 4.121, 6.733], [6.905, 0.008, 9.826], [9.541, 8.629, 11.318], [7.929, 5.626, 9.266], [6.113, 8.684, 8.007], [1.677, 2.306, 10.414], [4.952, 3.591, 9.816], [7.457, 5.166, 10.742], [4.323, 5.068, 6.118], [0.289, 9.264, 12.176], [1.735, 8.802, 11.565], [2.277, 7.266, 15.221], [5.189, 3.599, 8.241], [0.494, 2.088, 9.338], [5.562, 2.706, 5.861], [7.236, 6.375, 11.82], [8.28, 10.356, 7.591], [7.44, 1.793, 11.633], [6.818, 10.139, 8.274], [4.544, 0.043, 5.471], [10.184, 2.21, 14.315], [2.297, 3.626, 11.132], [5.387, 0.073, 11.854], [9.587, 9.251, 9.828], [5.759, 1.071, 6.025], [3.595, 9.379, 7.622], [5.204, 8.105, 12.394], [5.165, 2.065, 10.293], [9.48, 6.137, 7.244], [0.217, 5.782, 13.697], [8.721, 3.647, 7.595], [3.735, 7.748, 5.613], [1.646, 9.056, 9.961], [0.486, 8.895, 5.988], [9.579, 2.194, 10.118], [1.064, 4.694, 11.198], [1.92, 6.02, 6.792], [4.563, 8.34, 8.426], [2.698, 4.57, 14.875], [1.916, 9.595, 5.543], [6.009, 4.503, 10.614], [0.292, 7.362, 5.418], [4.496, 9.281, 11.524], [2.686, 3.109, 14.176], [8.717, 0.44, 6.119], [3.476, 9.358, 5.993], [0.119, 4.393, 5.836], [10.071, 3.192, 6.83], [8.832, 2.59, 11.499], [9.642, 1.796, 6.118], [0.574, 0.648, 8.618], [1.98, 7.233, 11.926], [3.022, 9.597, 12.095], [2.924, 3.316, 12.58], [8.234, 5.179, 7.732], [8.102, 8.956, 11.997], [5.866, 0.78, 7.621], [6.622, 5.909, 23.086], [8.41, 5.701, 18.874], [4.874, 7.022, 22.795], [6.499, 6.26, 15.672], [6.621, 4.536, 24.558], [5.053, 4.379, 20.506], [1.375, 3.245, 24.186], [8.06, 5.568, 14.517], [3.124, 4.536, 24.557], [6.89, 3.339, 20.049], [8.374, 8.496, 24.182], [10.064, 6.979, 18.447], [1.376, 9.751, 22.599], [10.055, 3.342, 20.144], [6.758, 7.016, 19.304], [3.17, 0.404, 20.968], [3.122, 5.909, 23.083], [3.123, 9.786, 24.558], [10.124, 0.662, 23.082], [10.123, 4.539, 24.558], [3.124, 2.095, 24.612], [6.624, 7.345, 24.611], [1.377, 9.641, 20.494], [1.375, 4.5, 22.602], [6.214, 1.652, 19.207], [3.169, 5.384, 20.769], [5.09, 5.684, 19.035], [10.111, 5.763, 21.021], [9.874, 5.857, 16.49], [8.372, 4.5, 22.603], [8.374, 3.245, 24.185], [10.05, 0.087, 20.926], [10.124, 2.097, 24.61], [3.123, 7.345, 24.608], [4.874, 1.774, 22.795], [10.124, 7.348, 24.61], [2.626, 8.327, 17.683], [9.823, 10.491, 17.708], [6.602, 4.544, 16.615], [8.372, 9.75, 22.598], [2.043, 2.81, 19.655], [6.607, 0.56, 20.974], [1.27, 2.384, 14.374], [3.087, 8.268, 20.46], [8.373, 7.025, 22.794], [5.051, 8.192, 18.792], [4.491, 2.582, 19.819], [3.282, 6.72, 18.93], [6.701, 7.553, 17.131], [4.712, 0.193, 18.884], [8.535, 4.472, 20.464], [6.623, 0.66, 23.085], [0.483, 8.156, 19.705], [3.103, 1.811, 17.389], [10.123, 9.788, 24.551], [1.375, 8.496, 24.182], [4.873, 9.747, 22.601], [1.375, 1.777, 22.795], [8.23, 9.752, 20.389], [1.158, 4.505, 20.422], [4.874, 4.498, 22.6], [6.624, 2.095, 24.611], [6.624, 9.786, 24.557], [4.874, 8.493, 24.184], [4.614, 10.062, 16.038], [8.373, 1.776, 22.794], [3.123, 0.66, 23.086], [4.723, 9.436, 20.497], [1.373, 7.025, 22.793], [5.966, 9.546, 17.349], [10.123, 5.911, 23.086], [4.874, 3.244, 24.184], [6.586, 8.457, 20.762], [1.768, 0.279, 18.905], [6.686, 5.716, 20.993], [9.625, 3.514, 15.12], [8.314, 2.204, 17.215], [5.742, 1.903, 17.213], [0.186, 8.188, 16.818], [0.625, 6.136, 12.05], [3.733, 2.012, 14.756], [6.918, 2.453, 14.779], [7.05, 7.81, 14.25], [7.314, 10.499, 18.67], [1.296, 5.811, 18.883], [6.893, 2.841, 16.324], [3.392, 0.785, 15.97], [7.54, 10.035, 16.155], [9.715, 0.896, 15.081], [6.891, 7.847, 12.635], [1.744, 8.572, 16.317], [4.719, 6.25, 14.891], [9.627, 5.238, 14.986], [1.961, 10.235, 15.714], [8.5, 8.175, 19.147], [2.932, 1.505, 19.104], [9.805, 7.006, 11.268], [3.386, 5.85, 17.12], [8.836, 0.576, 16.614]]}, "structure_after_r2SCAN": {"cell_angstrom": [10.5, 10.5, 30.0], "elements": "O O Si O O O O O O Si Si Si Si O O Si O Si O O O Si Si O O Si O O Si O O O O Si O Si Si O O Si O O O O O O O O Si O O O Si O O O O Si Si Si Si O Si Si O O O O O Si O O Hf O O Hf O Hf Hf O O O Hf Hf O O Hf O Hf O Hf O O O Hf O Hf O O O O O Hf O O O O O O O O O O O O O O O O Hf O O Hf Hf O O O Hf O O Hf Hf O O O Hf O O Hf Hf O Hf Hf Hf O O O O O O O Ge O O O O O V Ge O O V V O V O O V O O V", "tags": "110010010100100011101110111010101001111001101001011001010110000100111010212121212121211122222212111112212222111211112111111211222211222212212122111111111111111111111111111", "positions_angstrom": [[9.807, 2.077, 12.642], [4.475, 8.663, 10.021], [0.344, 5.976, 6.315], [9.718, 9.804, 5.503], [3.519, 4.085, 10.2], [4.152, 6.838, 8.002], [7.251, 0.693, 5.388], [8.589, 4.135, 11.44], [0.529, 8.757, 7.622], [6.252, 0.991, 10.887], [0.458, 9.596, 8.994], [3.5, 6.407, 6.575], [3.399, 5.466, 15.558], [6.832, 5.11, 6.865], [0.654, 3.058, 8.046], [5.507, 4.121, 6.733], [6.928, -0.025, 9.826], [9.585, 8.537, 11.335], [7.942, 5.599, 9.27], [6.113, 8.684, 8.007], [1.686, 2.252, 10.41], [4.976, 3.522, 9.816], [7.496, 5.087, 10.738], [4.323, 5.068, 6.118], [0.333, 9.183, 12.177], [1.776, 8.761, 11.54], [2.478, 6.809, 15.24], [5.189, 3.599, 8.241], [0.504, 2.082, 9.334], [5.562, 2.706, 5.861], [7.237, 6.31, 11.778], [8.28, 10.356, 7.591], [7.433, 1.791, 11.6], [6.818, 10.139, 8.274], [4.544, 0.043, 5.471], [10.336, 1.882, 14.156], [2.378, 3.505, 11.183], [5.419, 0.025, 11.859], [9.61, 9.198, 9.851], [5.759, 1.071, 6.025], [3.595, 9.379, 7.622], [5.248, 8.061, 12.433], [5.161, 1.98, 10.241], [9.48, 6.137, 7.244], [0.305, 5.753, 13.74], [8.721, 3.647, 7.595], [3.735, 7.748, 5.613], [1.67, 9.077, 9.947], [0.486, 8.895, 5.988], [9.562, 2.182, 10.051], [1.165, 4.578, 11.343], [1.92, 6.02, 6.792], [4.563, 8.34, 8.426], [2.746, 4.099, 14.924], [1.916, 9.595, 5.543], [6.073, 4.379, 10.611], [0.292, 7.362, 5.418], [4.533, 9.226, 11.546], [2.825, 2.693, 14.117], [8.717, 0.44, 6.119], [3.476, 9.358, 5.993], [0.119, 4.393, 5.836], [10.071, 3.192, 6.83], [8.851, 2.532, 11.459], [9.642, 1.796, 6.118], [0.574, 0.648, 8.618], [2.033, 7.185, 11.862], [3.056, 9.544, 12.105], [3.103, 3.066, 12.551], [8.234, 5.179, 7.732], [8.158, 8.829, 12.061], [5.866, 0.78, 7.621], [6.784, 5.454, 23.095], [8.57, 5.256, 18.89], [5.036, 6.568, 22.804], [6.634, 5.828, 15.662], [6.783, 4.081, 24.567], [5.212, 3.945, 20.519], [1.537, 2.791, 24.195], [8.198, 5.214, 14.489], [3.286, 4.082, 24.566], [7.051, 2.898, 20.056], [8.536, 8.041, 24.191], [10.234, 6.532, 18.484], [1.538, 9.296, 22.608], [10.216, 2.887, 20.191], [6.924, 6.575, 19.313], [3.335, -0.028, 20.959], [3.284, 5.454, 23.092], [3.285, 9.331, 24.567], [10.286, 0.208, 23.091], [10.285, 4.084, 24.568], [3.286, 1.641, 24.622], [6.786, 6.89, 24.62], [1.543, 9.222, 20.494], [1.537, 4.045, 22.611], [6.362, 1.209, 19.25], [3.328, 4.928, 20.785], [5.246, 5.258, 19.059], [10.276, 5.33, 21.011], [9.975, 5.458, 16.505], [8.534, 4.046, 22.612], [8.536, 2.79, 24.194], [10.21, -0.366, 20.922], [10.286, 1.642, 24.619], [3.285, 6.89, 24.617], [5.036, 1.319, 22.804], [10.286, 6.893, 24.619], [2.868, 7.891, 17.661], [10.101, 10.117, 17.482], [6.818, 4.165, 16.673], [8.534, 9.295, 22.607], [2.198, 2.371, 19.598], [6.758, 0.106, 20.985], [1.43, 1.898, 14.125], [3.253, 7.829, 20.459], [8.535, 6.57, 22.803], [5.243, 7.776, 18.807], [4.643, 2.154, 19.823], [3.441, 6.276, 18.943], [6.844, 7.129, 17.107], [4.884, -0.238, 18.879], [8.696, 4.029, 20.48], [6.785, 0.205, 23.094], [0.67, 7.746, 19.68], [3.311, 1.367, 17.354], [10.285, 9.334, 24.56], [1.537, 8.041, 24.191], [5.035, 9.292, 22.61], [1.537, 1.322, 22.804], [8.384, 9.3, 20.402], [1.32, 4.05, 20.435], [5.036, 4.043, 22.609], [6.786, 1.64, 24.62], [6.786, 9.332, 24.566], [5.036, 8.038, 24.193], [4.849, 9.676, 16.018], [8.535, 1.321, 22.803], [3.285, 0.205, 23.095], [4.891, 8.995, 20.502], [1.535, 6.57, 22.802], [6.182, 9.134, 17.349], [10.284, 5.456, 23.095], [5.036, 2.79, 24.193], [6.756, 8.007, 20.779], [1.962, -0.179, 18.872], [6.85, 5.272, 21.0], [9.941, 3.226, 14.995], [8.602, 1.825, 17.056], [6.011, 1.499, 17.242], [0.401, 7.724, 16.854], [0.705, 6.074, 12.084], [3.867, 1.59, 14.702], [7.039, 2.146, 14.768], [7.095, 7.486, 14.271], [7.515, 10.085, 18.678], [1.463, 5.366, 18.9], [7.108, 2.472, 16.33], [3.581, 0.35, 15.928], [7.732, 9.63, 16.128], [9.804, 0.553, 14.85], [6.926, 7.728, 12.683], [1.943, 8.12, 16.322], [4.86, 5.685, 14.878], [9.786, 4.949, 14.96], [2.179, 9.772, 15.674], [8.668, 7.74, 19.148], [3.104, 1.068, 19.076], [9.871, 6.917, 11.278], [3.548, 5.379, 17.14], [9.052, 0.19, 16.446]]}, "run_times": ["melt and quench of 2 cells with the learned potential PET-MAD, 64 runs (171 atoms): 2,425 to 5,981 s each on 4 vCPUs (AMD EPYC, Intel Xeon).", "r²SCAN relaxation, 128 runs (171 atoms): 120 to 1,253 s each on 16 vCPUs (AMD EPYC, Intel Xeon).", "HSE06 single point, 4 runs (171 atoms): 640 to 1,909 s each on 16 vCPUs (AMD EPYC, Intel Xeon)."]}